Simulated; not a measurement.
{"formula": "La2Zn", "space_group": "Pnma", "property": "Bader charges", "method": {"name": "r²SCAN, with Bader's analysis of the density", "program": "our DFT code", "known_error": "In our tests on over 100 crystals, our DFT code's and VASP's mean charges of an element differed by 0.01 e in the median, and by about 0.3 e at most, in perchlorates, where our DFT code's match a calculation with all the electrons."}, "notes": ["Sites are numbered by element in the order of the structure's list, and are given only where an element's atoms differ by 0.05 e or more.", "A Bader charge is not an oxidation state: in a salt it's usually smaller, and in an alloy it also counts how the atoms share the space.", "Our own script averages the atoms' charges, and gives any maximum of the density on a bond between two like atoms of a non-metal or metalloid to those atoms.", "Electrons between the atoms, as in an electride, count as an atom's unless the density has a maximum there."], "values": {"mean_charges_e": {"La": 0.79, "Zn": -1.58}, "charges_of_unlike_sites_e": {"La1": 0.71, "La2": 0.87}, "mean_basin_volumes_Å3": {"La": 28.7, "Zn": 31.1}}, "structure": {"cell": {"a": 6.88, "b": 5.287, "c": 9.724}, "sites": [["La", "4c", 0.0053, 0.25, 0.1875], ["La", "4c", 0.1906, 0.25, 0.5793], ["Zn", "4c", 0.2306, 0.25, 0.8986]], "relaxed_in": "r²SCAN", "starting_structure": "a calculated one from the Alexandria database"}, "ground_state": {"method": "r²SCAN", "program": "our DFT code", "energy_above_hull_meV_per_atom": 0, "magnetic_order": "none"}, "run_times": {"this_property": ["Our DFT code, r²SCAN single point with Bader charges (12 atoms, 240 k-points): 26 s on 16 vCPUs (Intel Xeon)."]}}